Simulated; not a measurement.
{"formula": "CuAgZn6", "space_group": "P4/mmm", "property": "electric field gradients and quadrupole couplings", "method": {"name": "r²SCAN", "program": "dft", "known_error": "In our tests on 74 crystals, 83 quadrupole couplings of various elements lay typically 10% from the measured ones, and within 25% four times in five, though small ones can be far off."}, "notes": ["The gradients are for atoms at rest. Vzz is the tensor's principal value of largest size. A coupling is the size of eQVzz/h, for the isotope's tabulated quadrupole moment Q (Stone, IAEA, INDC(NDS)-0833, 2021). A site's number counts its element's sites in the structure's order."], "caution": "Some of these results are doubtful; see the notes after them.", "structure": {"cell": {"a": 5.966, "c": 3.135}, "sites": [["Cu", "1a", 0, 0, 0], ["Ag", "1c", 0.5, 0.5, 0], ["Zn", "2f", 0, 0.5, 0], ["Zn", "4k", 0.2367, 0.2367, 0.5]], "relaxed_in": "r²SCAN", "starting_structure": "a calculated one from the Alexandria database"}, "values": {"sites": {"Cu": {"Vzz_1e21_V_per_m2": 0.28, "asymmetry": 0.0, "Vzz_axis": "along c", "isotope": "63Cu", "quadrupole_coupling_size_MHz": 1.48, "highest_NQR_line_MHz": 0.738}, "Ag": {"Vzz_1e21_V_per_m2": 0.5, "asymmetry": 0.0}, "Zn1": {"Vzz_1e21_V_per_m2": 0.9, "asymmetry": 0.45, "isotope": "67Zn", "quadrupole_coupling_size_MHz": 2.66, "highest_NQR_line_MHz": 0.769}, "Zn2": {"Vzz_1e21_V_per_m2": -1.16, "asymmetry": 0.07, "isotope": "67Zn", "quadrupole_coupling_size_MHz": 3.43, "highest_NQR_line_MHz": 1.03}}}, "ground_state": {"method": "r²SCAN", "program": "dft", "energy_above_hull_meV_per_atom": 48, "magnetic_order": "none"}, "notes_on_the_results": {"notes": ["At Cu, a coarser mesh of k-points changes the gradient by 13%.", "By Löwdin's projections, Cu's d orbitals hold 9.82 electrons, and dxy + dx²−y² − (dxz + dyz)/2 − dz² is +0.01, with z along the axis of Vzz. These counts move charge from anions to cations, so they compare only between sites with like neighbours, and to about 0.03 electron. A positive imbalance makes Vzz more positive, but uneven p orbitals, which aren't counted, often outweigh it.", "At Ag, Zn1 and Zn2, a coarser mesh of k-points may change the gradient by up to a quarter, or by 0.04 × 10²¹ V/m² where it is small.", "The remaining notes are on the crystal's structure and ground state.", "Another structure of this formula, one from OQMD in space group Pmm2, lies 35 meV per atom below the crystal."]}, "run_times": {"this_property": ["r²SCAN single point with electric field gradients (8 atoms, 3,400 k-points): 26 s on 16 vCPUs (Intel Xeon).", "r²SCAN single point with electric field gradients (8 atoms, 1,620 k-points): 57 s on 4 vCPUs (Intel Xeon).", "r²SCAN single point (8 atoms, 784 k-points): 32 s on 4 vCPUs (Intel Xeon).", "Together these used 13 vCPU-minutes."]}}